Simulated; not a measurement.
{"material": "amorphous Ti₆₁Ta₂₈Nb₆Ba₅ oxide", "family": "optical oxide films and glasses", "design": {"base": "Ti", "second": "Ta", "second_percent": 28, "third": "Ba", "third_percent": 5, "fourth": "Nb", "fourth_percent": 6}, "nominal_atomic_percent": {"Ba": 1.6, "Nb": 1.92, "O": 67.95, "Ta": 8.97, "Ti": 19.55}, "method": "The learned potential PET-MAD-S 1.6 cooled 6 melts of about 99 atoms (starting temperature 3600 to 4200 K) at 80 to 93 K/ps, with its pressure corrected to DFT's, to 45% of their starting temperature, and then to 300 K in a few ps. r²SCAN+rVV10 then relaxed each glass's atoms and volume at 0 K. Springs kept the hot anions from pairing. So fast a quench leaves more disorder than a real glass has, and the composition may really crystallise or unmix. VASP then calculated the cells in r²SCAN+rVV10 at one k-point, without spin. A cell counts as relaxed if no force is over 0.15 eV/Å. A learned potential proposes how the ions follow a strain or a field, and directions in which it slides are pinned. That can leave one cell's modulus a fifth too high. The moduli are Voigt's averages, an upper bound. Neighbours are counted within 1.32 times the cation's usual distance to its three nearest anions, and their means are over the cations. The mean bond length averages each kind of bond's median. The formation energy is from the elements' crystals and molecules, whose runs had their own cutoff and k-meshes, with no correction. The electrons' responses are plain r²SCAN's. The spectrum is of independent electrons on a finer mesh, with the empty bands raised by HSE06's shift. Tauc's line is fitted where α is 30,000 to 200,000 per cm, and no gap is given where it ends well below the cells' lowest transitions. The index is at 633 nm, from ε∞ in a finite field, with that spectrum's dispersion.", "check_against_measurements": {"summary": "Against measurements on dense films and bulk glasses of oxides and oxynitrides, this method's mean error, and its root-mean-square error in a change, were: density 1% low and 5% (45 cases); Young's modulus 18% low and 21% (29 cases); index 1% high and 3% (34 cases); dielectric constant κ 3% low and 37% (76 cases); Tauc gap 13% low and 23% (31 cases, and 1 with no value). Over amorphous materials of all sorts, they were 1% high and 2% for 50 bond lengths, and 1% high and 13% for 53 coordination numbers. No formation energy or thermal conductivity was compared.", "properties": {"density": {"bar": "met", "least_change_taken_as_resolved": "12%"}, "Young's modulus": {"bar": "missed, with an error in a change of 21% (23% among films), against a bar of 11% and 64% for predicting no change", "least_change_taken_as_resolved": "26%"}, "refractive index": {"bar": "missed, with an error in a change of 4.1% among films, against a bar of 3.5% and 19% for predicting no change", "least_change_taken_as_resolved": "7%"}, "dielectric constant κ": {"bar": "missed, with an error in a change of 37% (45% among films), against a bar of 15% and 90% for predicting no change", "least_change_taken_as_resolved": "57%"}, "Tauc gap": {"bar": "missed, with an error in a change of 23%, against a bar of 9% and 39% for predicting no change", "least_change_taken_as_resolved": "26%"}, "mean bond length": {"bar": "missed, with an error in a change of 2.7% among films, against a bar of 2% and 22% for predicting no change", "least_change_taken_as_resolved": "4%"}, "mean coordination number": {"bar": "missed, with an error in a change of 13% (15% among films), against a bar of 10% and 69% for predicting no change", "least_change_taken_as_resolved": "17%"}}}, "density_g_per_cm3": {"mean": 5.307, "standard_error": 0.043, "cells": 6}, "youngs_modulus_gpa": {"mean": 101.459, "standard_error": 4.309, "cells": 6}, "refractive_index": {"mean": 2.276, "standard_error": 0.013, "cells": 4}, "static_dielectric_constant": {"mean": 24.342, "standard_error": 0.901, "cells": 4}, "tauc_gap_ev": {"mean": 4.173, "standard_error": 0.031, "cells": 4}, "mean_coordination": {"mean": 5.9, "standard_error": 0.064, "cells": 6}, "mean_bond_length_angstrom": {"mean": 2.032, "standard_error": 0.013, "cells": 6}, "formation_energy_ev_per_atom": {"mean": -3.193, "standard_error": 0.003, "cells": 6}, "reuss_lower_bound_on_youngs_modulus_gpa": 94.154, "neighbours": {"Ba": {"O": {"number": 9.9, "median_distance_angstrom": 2.895}}, "Nb": {"O": {"number": 6.455, "median_distance_angstrom": 2.032}}, "O": {"Ba": {"number": 0.246, "median_distance_angstrom": 2.895}, "Nb": {"number": 0.177, "median_distance_angstrom": 2.032}, "Ta": {"number": 0.789, "median_distance_angstrom": 1.985}, "Ti": {"number": 1.577, "median_distance_angstrom": 1.92}}, "Ta": {"O": {"number": 5.981, "median_distance_angstrom": 1.985}}, "Ti": {"O": {"number": 5.466, "median_distance_angstrom": 1.92}}}, "spectrum": {"note": "Near and below the gap it includes the defect states that so fast a quench leaves.", "photon_energy_ev": [3.2, 3.7, 4.2, 4.7, 5.2, 5.7, 6.2, 6.7, 7.2], "epsilon_2": [0.0, 0.0, 0.049, 1.224, 4.091, 5.805, 6.163, 6.02, 5.641]}, "notes_on_the_results": {"remarks": ["HSE06's highest filled and lowest empty levels at Γ, which may be a defect's, lie 4.06, 4.27, 4.25, 4.11 eV apart in the cells. It puts the six levels on each side of the gap 1.16 eV further apart, on average, than r²SCAN does.", "Tauc's line is fitted to the cells' mean r²SCAN spectrum of independent electrons, raised by that much, where α is 30,000 to 200,000 cm⁻¹. α first reaches 10,000 cm⁻¹ at 4.30 eV and 100,000 cm⁻¹ at 4.75 eV.", "The cells' own indices are 2.295, 2.243, 2.297, 2.269, and those cells' mean density is 5.370 g/cm³."]}, "run_times": ["melt and quench on the learned potential PET-MAD-S 1.6 (with VASP's single points, to correct its pressure), 6 runs (96 to 101 atoms): 7,878 to 14,423 s each on 4 vCPUs (AMD EPYC).", "r²SCAN+rVV10 relaxation in VASP, 6 runs (96 to 101 atoms): 752 to 3,293 s each on 16 vCPUs (AMD EPYC, Intel Xeon).", "r²SCAN response to a field in VASP, 4 runs (96 to 101 atoms): 1,645 to 3,987 s each on 16 vCPUs (AMD EPYC, Intel Xeon).", "r²SCAN+rVV10 force constants in VASP, 4 runs (96 to 101 atoms): 607 to 1,982 s each on 16 vCPUs (AMD EPYC, Intel Xeon).", "r²SCAN+rVV10 elastic constants in VASP, 6 runs (96 to 101 atoms): 1,092 to 4,183 s each on 16 vCPUs (AMD EPYC, Intel Xeon).", "HSE06 levels in VASP, 4 runs (96 to 101 atoms): 340 to 392 s each on 16 vCPUs (AMD EPYC, Intel Xeon).", "r²SCAN optical spectrum in VASP, 4 runs (96 to 101 atoms): 972 to 1,269 s each on 16 vCPUs (AMD EPYC)."]}